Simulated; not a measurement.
{"formula": "Ca4La", "space_group": "R-3m", "property": "relaxed structure and formation energy", "method": {"name": "r²SCAN", "program": "dft", "known_error": "On alloys and other crystals with few anions or none in our tests, it missed measured formation enthalpies by 0.05 eV per atom and volumes by 1.5% on average. Its competing phases and elements may have used any of our builds. Put on one zero, their energies agreed within 0.13 meV per atom in nine of ten, but about one magnetic run in fifty ended in another state."}, "notes": ["A learned potential took the relaxation's first steps, and DFT finished it. No distortion of lower symmetry was looked for, except any that an order of spins or orbitals brings, so the crystal may be unstable against one.", "The hull is built from a list of measured and predicted phases of these elements, in the same method. Most of those were relaxed by a learned potential and then loosely by DFT, which in a few left the potential's cell as it was.", "The states at the Fermi level are averaged over about 0.1 eV.", "A label such as Ca1 counts that element's sites, in the structure's order.", "The formation energy is relative to fcc Ca and double hcp La.", "Our list of phases has no other structure of this formula, so none was compared.", "r²SCAN can give a metal moments that are too large, or that the real one lacks, and can choose the wrong order."], "values": {"formation_energy_eV_per_atom": 0.02, "energy_above_hull_meV_per_atom": 20, "cohesive_energy_eV_per_atom": 2.43, "band_gap_eV": 0.0, "states_at_fermi_level_per_eV_per_atom": 0.82, "unenhanced_sommerfeld_coefficient_mJ_per_K2_per_mol_of_atoms": 1.93, "density_g_per_cm3": 2.35, "volume_Å3_per_atom": 42.21, "magnetic_order": "antiferromagnetic", "kind_of_order_is_decided_in_this_method": true, "net_moment_μB_per_formula_unit": 0.0, "dimensions_of_bonding": 3, "is_polar": false, "nearest_neighbours_Å": {"Ca–Ca": 3.87, "La–La": 3.87}, "neighbours": {"Ca1": "12 Ca (6 at 3.87, 3 at 3.95 and 3 at 3.96 Å) [cuboctahedron]", "Ca2": "9 Ca (6 at 3.87 and 3 at 3.96 Å) and 3 La at 3.94 Å [cuboctahedron]", "La": "6 La at 3.87 Å and 6 Ca at 3.94 Å [cuboctahedron]"}, "lowest_mixture_of_other_formulas": [{"formula": "Ca", "share_of_atoms": 0.8}, {"formula": "La", "share_of_atoms": 0.2}], "energy_above_that_mixture_meV_per_atom": 20}, "structure": {"cell": {"a": 3.867, "c": 48.888}, "sites": [["Ca", "6c", 0, 0, 0.2], ["Ca", "6c", 0, 0, 0.3997], ["La", "3a", 0, 0, 0]], "relaxed_in": "r²SCAN", "before_relaxation": {"source": "a calculated one from the Alexandria database", "space_group": "R-3m", "cell": {"a": 3.83, "c": 48.019}, "sites": [["Ca", "6c", 0, 0, 0.2002], ["Ca", "6c", 0, 0, 0.3993], ["La", "3a", 0, 0, 0]]}}, "notes_on_the_results": {"notes": ["The relaxed crystal is itself among the listed phases, one from Alexandria."]}, "run_times": {"relaxation_and_ground_state": ["The learned potential PET-MAD, first guess at the structure, which DFT may not use (5 atoms): 11 s on 4 vCPUs (Intel Xeon).", "r²SCAN single point, 5 runs: from 12 s (5 atoms, 196 k-points, light settings) to 59 s (10 atoms, 100 k-points, spin-polarised, light settings) on 4 vCPUs (Intel Xeon), summing to 2.9 min.", "r²SCAN single point, 2 runs (10 atoms, spin-polarised, light settings): 14 s (100 k-points) and 26 s (98 k-points) on 16 vCPUs.", "r²SCAN relaxation, 3 runs (spin-polarised): from 17 s (5 atoms, 200 k-points, 5 steps) to 35 s (10 atoms, 256 k-points, 4 steps) on 16 vCPUs, summing to 72 s.", "r²SCAN single point with band energies (10 atoms, 256 k-points, bands at 83 k-points, spin-polarised): 24 s on 16 vCPUs (AMD EPYC).", "Together these used 49 vCPU-minutes."]}}